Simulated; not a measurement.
{"formula": "Ce2O3", "space_group": "P-3m1", "property": "lattice thermal conductivity", "of": {"temperature_K": 300}, "method": {"name": "the phonons' Boltzmann equation with three-phonon, four-phonon and isotope scattering but none by spins, and wave-like tunnelling between branches, on forces from r²SCAN+U", "program": "The DFT code, phono3py 4.13 and FourPhonon 1.3, with our own scripts for the force constants", "known_error": "In our test of r²SCAN near 300 K on 44 crystals that are bonded in three dimensions, it lay typically 13% above single crystals' measured values and 50% above polycrystals', and one in ten was off by a factor of 2. None of those was a metal or a magnet, or held hydrogen."}, "notes": ["The conductivity is a mean over directions, for the perfect lattice as it is at 0 K, whether or not that survives to this temperature.", "The force constants were fitted to the forces in 114 randomly displaced supercells, with Born charges found by perturbation theory with PBEsol+U, on the crystal as relaxed in that, with a U of 4 eV on Ce.", "The forces are those of the antiferromagnetic state that was calculated, at 0 K. Heat that the spins carry is left out, and so is their scattering of phonons. That scattering would lower the lattice's part, above all where the spins are disordered. In our test at 300 K, MnF₂, MnO and MnTe, and NiO and Fe₂O₃ with a U, came out at 0.7 to 1.4 times their measured conductivities, but Cr₂O₃ at 3.4 times.", "The strongest bonds set the cubic forces' share, which says little of a loosely held atom.", "The carriers' medians are weighted by the heat that each mode carries, and that of the free path needn't be the product of the other two. These medians follow whichever modes still carry the heat, so more scattering can raise them.", "Branches are counted from the lowest at each wavevector.", "The phonons' mesh has 2,475 wavevectors, and a listed mode's share of the heat is that of all its equivalent wavevectors together. The modes nearest Γ also stand for the longer waves that the mesh misses, so their shares, and those of the lowest frequencies, depend on the mesh.", "Tunnelling between branches is in the conductivity, and is left out of the shares of the heat and of the medians.", "The heat capacity and the diffusivity too are the vibrations' alone.", "Wavevectors q are in the reciprocal axes of the conventional cell.", "The remaining notes are on the crystal's structure and ground state.", "A real form can lie above another if it is made at high pressure or temperature. DFT can also misrank two forms, as r²SCAN puts rutile above anatase, and hcp Co above bcc.", "In our tests on UO₂, CeO₂ and CeF₃, the gap in r²SCAN+U was about 1 to 3 eV too narrow (against the measured gaps in Chen and Kaltsoyannis, J. Phys. Chem. C 126, 11426, 2022; Lukens et al., Chemical Science, 2023; and Itoh et al., Journal of Luminescence, 2009).", "r²SCAN+U can choose the wrong magnetic order, or give one to a crystal that really has none."], "caution": "The crystal's structure or ground state is in some doubt; see the notes after the results.", "values": {"conductivity_W_per_m_K": 3.8, "conductivity_by_axis_W_per_m_K": {"a": 3.9, "b": 3.9, "c": 3.8}, "isotopically_pure_conductivity_W_per_m_K": 3.8, "conductivity_in_100_nm_grains_W_per_m_K": 3.1, "conductivity_by_axis_within_one_100_nm_grain_W_per_m_K": {"a": 3.1, "b": 3.1, "c": 2.9}, "frequency_below_which_heat_is_carried_in_100_nm_grains_cm-1": {"50%": 88, "90%": 312}, "percent_of_heat_by_the_lowest_three_branches_in_100_nm_grains": 57, "lattice_thermal_diffusivity_mm2_per_s": 1.7, "isochoric_heat_capacity_MJ_per_m3_K": 2.26, "heat_carriers": {"median_free_path_nm": 9.1, "median_speed_km_per_s": 2.8, "median_lifetime_ps": 3.6, "percent_of_heat_capacity_that_carries_half_the_heat": 2.3}, "frequency_below_which_heat_is_carried_cm-1": {"50%": 69, "90%": 281}, "percent_of_heat_by_frequency_cm-1": {"0 to 50": 36, "50 to 100": 28, "100 to 150": 13, "150 to 200": 5, "200 to 250": 6, "250 to 300": 2, "300 to 350": 5, "over 350": 4}, "percent_of_heat_by_branch": {"1": 18, "2": 29, "3": 19, "4": 5, "5": 8, "6": 4, "7 to 15": 18}, "modes_that_carry_the_most_heat": [{"branch": 2, "at": "q = (0, 1/15, 1/11)", "equivalent_wavevectors": 6, "frequency_cm-1": 28, "speed_km_per_s": 3.3, "lifetime_ps": 64, "percent_of_heat": 3.9}, {"branch": 1, "at": "q = (0, 1/15, 1/11)", "equivalent_wavevectors": 6, "frequency_cm-1": 24, "speed_km_per_s": 3.2, "lifetime_ps": 61, "percent_of_heat": 3.4}, {"branch": 3, "at": "q = (1/15, 0, 0)", "equivalent_wavevectors": 6, "frequency_cm-1": 37, "speed_km_per_s": 5.7, "lifetime_ps": 14, "percent_of_heat": 3.2}, {"branch": 3, "at": "q = (1/15, 0, 1/11)", "equivalent_wavevectors": 6, "frequency_cm-1": 48, "speed_km_per_s": 5.8, "lifetime_ps": 12, "percent_of_heat": 2.4}, {"branch": 1, "at": "q = (1/15, 0, 0)", "equivalent_wavevectors": 6, "frequency_cm-1": 17, "speed_km_per_s": 3.0, "lifetime_ps": 37, "percent_of_heat": 2.3}, {"branch": 3, "at": "q = (0, 0, 1/11)", "equivalent_wavevectors": 2, "frequency_cm-1": 22, "speed_km_per_s": 4.5, "lifetime_ps": 54, "percent_of_heat": 1.9}, {"branch": 2, "at": "q = (1/15, 1/15, 1/11)", "equivalent_wavevectors": 12, "frequency_cm-1": 37, "speed_km_per_s": 3.4, "lifetime_ps": 17, "percent_of_heat": 1.8}, {"branch": 2, "at": "q = (1/15, 0, 0)", "equivalent_wavevectors": 6, "frequency_cm-1": 19, "speed_km_per_s": 3.1, "lifetime_ps": 24, "percent_of_heat": 1.6}], "heat_capacity_weighted_anharmonic_linewidth_percent_of_frequency": 4.0, "cubic_forces_at_classical_thermal_displacements_percent_of_harmonic": 15, "four_phonon_percent_of_heat_carrying_phonons_scattering": 13, "tunnelling_percent_of_conductivity": 7}, "structure": {"cell": {"a": 3.877, "c": 6.091}, "sites": [["Ce", "2d", "1/3", "2/3", 0.2458], ["O", "1a", 0, 0, 0], ["O", "2d", "1/3", "2/3", 0.6457]], "relaxed_in": "r²SCAN+U (U = 1 eV on Ce)", "starting_structure": "a calculated one from the Materials Project"}, "ground_state": {"method": "r²SCAN+U", "program": "dft", "energy_above_hull_meV_per_atom": 24, "magnetic_order": "antiferromagnetic"}, "notes_on_the_results": {"notes": ["The conductivity would be 15% higher without four-phonon scattering, and 1% lower in the relaxation-time approximation.", "Our own correction for the longest sound waves, which phono3py's mesh samples poorly, gives 8% of the conductivity.", "The grains' walls are taken to scatter every phonon. The conductivity in grains includes 0.28 W/(m K) of tunnelling, which was calculated again with the walls' scattering added to the modes' widths. The values by axis within one grain include tunnelling.", "Tunnelling isn't calculated again for the mean values without four-phonon scattering and with one isotope of each element, but is held at 0.28 W/(m K).", "By the fitted force constants, the lowest optical mode at Γ is 101 cm⁻¹, moving the atoms mostly perpendicular to c, with 98% of its kinetic energy on Ce; and the lowest mode of the waves that double the cell, at A, is 60 cm⁻¹, moving the atoms mostly perpendicular to c, with 93% of its kinetic energy on Ce. A mode can be low because its atoms are heavy, so these shares needn't show which atom is held most loosely.", "A separate calculation of its harmonic spectrum, by frozen waves, found no imaginary mode at its own wavevectors.", "The remaining notes are on the crystal's structure and ground state.", "The crystal lies 24 meV per atom above another structure of this formula, one from the Materials Project in space group Ia-3."]}, "run_times": {"this_property": ["Drawing of randomly displaced supercells: 1 s on 4 vCPUs (AMD EPYC).", "r²SCAN+U single point, 112 runs (spin-polarised): from 2.0 min (20 atoms, 3×3×3 k-mesh) to 16 min (30 atoms, 48 k-points) on 16 vCPUs, summing to 10 h.", "r²SCAN+U single point, 6 runs (20 atoms, 20 k-points, spin-polarised): 6.5 to 12 min each on 4 vCPUs (AMD EPYC), summing to 59 min.", "r²SCAN+U single point, with its SCF unconverged, 7 runs (spin-polarised): from 2.4 min (25 atoms, 15 k-points) to 4.7 min (30 atoms, 18 k-points) on 16 vCPUs (AMD EPYC), summing to 22 min.", "r²SCAN+U single point, stopped by an error (25 atoms, 15 k-points, spin-polarised): 3.1 min on 16 vCPUs (AMD EPYC).", "PBEsol+U single point, 5 runs (5 atoms, spin-polarised): from 4 s (75 k-points, light settings) to 24 s (576 k-points) on 4 vCPUs (AMD EPYC), summing to 54 s.", "PBEsol+U search for the lowest filling of the orbitals, 2 runs (5 atoms, 36 k-points, spin-polarised, light settings): 4 to 10 s each on 4 vCPUs (AMD EPYC).", "PBEsol+U relaxation (5 atoms, 144 k-points, spin-polarised, 6 steps): 32 s on 4 vCPUs (AMD EPYC).", "PBEsol+U single point with band energies, 2 runs (5 atoms, 576 k-points, spin-polarised): 28 s (bands at 8 k-points) and 30 s (bands at 100 k-points) on 4 vCPUs (AMD EPYC).", "PBEsol+U DFPT permittivity and Born charges with their ground state (5 atoms, 240 k-points, spin-polarised): 88 s on 4 vCPUs (AMD EPYC).", "phono3py and FourPhonon, phonon Boltzmann transport with three-phonon scattering and randomly sampled four-phonon processes, after a fit of force constants to given forces (5 atoms, 2,475 three-phonon q-points): 3.3 min on 16 vCPUs (AMD EPYC).", "Together these used 175 vCPU-hours."]}}